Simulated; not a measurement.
{"formula": "Cd2CoO4", "space_group": "P2_1/c", "property": "refractive index and optical absorption", "method": {"name": "r²SCAN+U by independent particles, moved to HSE06's gap, without excitons, local fields, phonons or spin–orbit coupling", "program": "dft", "known_error": "We have no test on magnets, and in our tests on 54 other crystals with direct gaps over 1.2 eV, it missed the refractive index measured below the gap by 3% on average."}, "notes": ["The onsets share the error of HSE06's gap. In our tests on 44 magnetic insulators of 3d metals, HSE06 missed the measured gap, mostly an edge of absorption, by 0.7 eV on average, and was usually too wide.", "The remaining notes are on the crystal's structure and ground state.", "In our tests on oxides, the gap in r²SCAN with a U missed measured ones by 0.5 eV on average, and was about as often too wide as too narrow.", "r²SCAN+U can choose the wrong magnetic order, or give one to a crystal that really has none.", "With a U, an order of the d orbitals can distort a crystal far more than it really does."], "caution": "Some of these results are doubtful; see the notes after them.", "structure": {"cell": {"a": 3.008, "b": 9.564, "c": 5.466, "beta": 90.28}, "sites": [["Cd", "4e", 0.4978, 0.174, 0.5608], ["Co", "2a", 0, 0, 0], ["O", "4e", 0.0034, 0.6808, 0.6248], ["O", "4e", 0.4881, 0.5414, 0.2876]], "relaxed_in": "r²SCAN+U (U = 2.3 eV on Co)", "starting_structure": "a calculated one from the Open Quantum Materials Database"}, "values": {"refractive_index_at_long_wavelengths": 2.62, "electronic_permittivity": 6.87, "refractive_index_at_589_nm": 3.03, "refractive_index_at_589_nm_by_polarisation": {"along b": 2.97, "at 42° from c": 2.98, "at 42° from a": 3.12}, "birefringence_at_long_wavelengths": 0.107, "birefringence_at_589_nm": 0.15, "abbe_number": null, "onset_of_direct_absorption_at_1_per_μm_eV": 2.28, "onset_above_band_gap_eV": 0.34, "onset_of_direct_absorption_at_10_per_μm_eV": 2.49, "direct_absorption_at_589_nm_per_μm": 0.2, "efficiency_of_an_ideal_solar_cell_0.5_μm_thick_by_direct_absorption_percent": 15.6}, "ground_state": {"method": "r²SCAN+U", "program": "dft", "energy_above_hull_meV_per_atom": 71, "magnetic_order": "antiferromagnetic"}, "notes_on_the_results": {"notes": ["Every transition is moved up by 0.99 eV, which makes the least direct gap 1.94 eV, as in HSE06. That is also its band gap.", "The transition across r²SCAN+U's least direct gap is forbidden or nearly so: its Kane energy 2|p|²/m is under 0.01 eV. The first transition at that point whose mean Kane energy is 1 eV or more lies 1.97 eV higher.", "Direct absorption that is under 1 per μm, but can still matter in a thick piece, begins at the least direct gap of 1.94 eV.", "Some polarisation reaches 1 per μm at 2.22 eV, and at 2.33 eV all of them do, a spread of 0.11 eV. The first polarisation lies at 31° from c and the last along b, 90° apart.", "Up to 9 eV, the mean ε₂, smoothed by 0.1 eV, has a peak of 8.7 at 3.6 eV.", "Light of 589 nm lies above the direct gap, so the index there is the real part of a complex one, which we haven't tested and which can change fast with the wavelength. The mean index rises by 0.3717 from 656 to 486 nm, for an Abbe number of 5.5, which doesn't count, since the crystal absorbs at or near those wavelengths.", "Sunlight (AM1.5G) offers 16.1 mA/cm² above the band gap of 1.94 eV, of which a film 500 nm thick on a mirror, with no reflection at its front, absorbs 10.4. With only the radiative loss of a perfect absorber with that gap, a film's efficiency would be 15.6%. That is as uncertain as the absorption near the edge.", "The shift exceeds the gap that it corrects, so the strength of the absorption near the edge is uncertain. Where that absorption is strong, the index is uncertain too, even at long wavelengths. In a magnet one shift for all transitions is crude, and those within an ion's own shell, which colour many such crystals, are missing.", "The remaining notes are on the crystal's structure and ground state.", "The crystal's structure is within 0.1 Å of space group Pbam.", "The crystal's relaxation began in space group Pbam with 14 atoms in the primitive cell, and didn't keep that symmetry."]}, "run_times": {"this_property": ["HSE06 single point with band energies (56 atoms, 8 k-points, bands at 5 k-points, spin-polarised): 2.4 min on 32 vCPUs (Intel Xeon).", "r²SCAN+U single point with independent-particle optics (56 atoms, 64 k-points, 509 bands, k·p interpolation between the k-points, spin-polarised): 7.5 min on 16 vCPUs (Intel Xeon).", "r²SCAN+U single point with independent-particle optics (56 atoms, 64 k-points, 1 k-point for the optics, 109 empty bands, spin-polarised): 5.2 min on 16 vCPUs (Intel Xeon).", "Together these used 4.6 vCPU-hours."]}}